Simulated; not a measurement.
{"formula": "IrP3O9", "space_group": "Cc", "property": "Mössbauer parameters", "of": {"nucleus": "193Ir"}, "method": {"name": "r²SCAN", "program": "dft", "known_error": "These runs use's own PAW data, which differ from the ground state's."}, "notes": ["Spin–orbit coupling is left out, which can move the gradients at and beside Ir. In our tests it moved some heavy elements' by next to nothing, and Bi's in Bi₂Se₃ by over half.", "The remaining notes are on the crystal's structure and ground state.", "A crystal with this formula and space group has been made, but this one began from another, predicted structure, and needn't have the same arrangement of atoms.", "In our tests on compounds of Rh, Ir, Pd, Pt or Au with oxygen or a halogen, the gap in r²SCAN was typically 30 to 50% narrower than HSE06's, which may itself be too wide.", "With spin–orbit coupling a gap in r²SCAN is usually too narrow, so it needn't be nearer the real one than the gap without."], "caution": "The crystal's structure or ground state is in some doubt; see the notes after the results.", "values": {"sites": {"Ir": {"isomer_shift_mm_per_s": -2.8, "quadrupole_splitting_mm_per_s": 0.36, "Vzz_1e21_V_per_m2": 2.31, "asymmetry": 0.34, "Vzz_axis": "at 82° to its shortest bond (to O)"}}}, "structure": {"cell": {"a": 13.112, "b": 6.528, "c": 9.347, "beta": 126.61}, "sites": [["Ir", "4a", 0, 0.2416, 0], ["P", "4a", 0.1365, 0.1012, 0.8199], ["P", "4a", 0.245, 0.4482, 0.7406], ["P", "4a", 0.3625, 0.0889, 0.6785], ["O", "4a", 0.0243, 0.1134, 0.8237], ["O", "4a", 0.1196, 0.0249, 0.1742], ["O", "4a", 0.1539, 0.417, 0.087], ["O", "4a", 0.1716, 0.3241, 0.798], ["O", "4a", 0.2623, 0.0384, 0.0056], ["O", "4a", 0.2853, 0.2893, 0.6539], ["O", "4a", 0.355, 0.4603, 0.4104], ["O", "4a", 0.3905, 0.0207, 0.3383], ["O", "4a", 0.4741, 0.1402, 0.6799]], "relaxed_in": "r²SCAN", "starting_structure": "a calculated one from the Alexandria database"}, "ground_state": {"method": "r²SCAN", "program": "dft", "energy_above_hull_meV_per_atom": 16, "magnetic_order": "none"}, "notes_on_the_results": {"notes": ["The parameters are for atoms at rest. Velocities are for the γ ray of 73 keV. The splitting has the sign of eQVzz, for the ground level's tabulated quadrupole moment Q of +751 mb (Stone, IAEA, INDC(NDS)-0833, 2021).", "By Löwdin's projections in the DFT code, Ir's d orbitals hold 7.22 electrons, and dxy + dx²−y² − (dxz + dyz)/2 − dz² is +0.01, with z along the axis of Vzz. These counts move charge from anions to cations, so they compare only between sites with like neighbours, and to about 0.03 electron. A positive imbalance makes Vzz more positive, but uneven p orbitals, which aren't counted, often outweigh it.", "The isomer shift is against Ir metal, from the density at the nucleus by a straight line that is fitted to the measured shifts of 7 sites. So few sites make the known error itself unsure, and five of them are complex ions, which we calculated in salts of our own choice.", "The remaining notes are on the crystal's structure and ground state.", "The crystal lies 16 meV per atom above another structure of this formula, one from the Materials Project in space group P-1."]}, "run_times": {"this_property": ["r²SCAN single point with electric field gradients (26 atoms, 120 k-points): 57 s on 4 vCPUs (Intel Xeon).", "r²SCAN single point (26 atoms, 120 k-points): 22 s on 16 vCPUs (AMD EPYC).", "Together these used 9.7 vCPU-minutes."]}}